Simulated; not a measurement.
{"formula": "Sc2CoNi", "space_group": "Fm-3m", "property": "plasma frequency and Fermi velocity", "method": {"name": "r²SCAN", "program": "The DFT code and BoltzTraP2 26.3.1", "known_error": "In our tests on 28 metals, its plasma frequencies missed the measured ones by 13% in the median and were mostly too high, most of all in the magnets Fe and FeSn, at 1.7 and 2.6 times the measured."}, "notes": ["BoltzTraP2 interpolated the bands from 120 irreducible k-points. The sums over the Fermi surface are at 300 K, without spin–orbit coupling. The plasma frequency is Drude's, unscreened. All electrons are taken to have one mean free path λ, which isn't calculated. Correlations that make electrons heavier are left out.", "These are the figures of the magnetic order that is given, and can change much with that order.", "The remaining notes are on the crystal's structure and ground state.", "r²SCAN puts the magnetic metals Cr, Fe and Co too low in energy beside many of their compounds, so one that has been made can seem unstable, most of all where that element is among its competing phases.", "r²SCAN can give a metal moments that are too large, or that the real one lacks, and can choose the wrong order."], "values": {"plasma_frequency_eV": 4.75, "rms_fermi_velocity_1e5_m_per_s": 6.26, "resistivity_times_mean_free_path_1e-16_ohm_m2": 14.0, "spin_polarisation_of_current_percent": 87}, "structure": {"cell": {"a": 6.315}, "sites": [["Sc", "8c", 0.25, 0.25, 0.25], ["Co", "4a", 0, 0, 0], ["Ni", "4b", 0.5, 0.5, 0.5]], "relaxed_in": "r²SCAN", "starting_structure": "a calculated one from the Materials Project"}, "ground_state": {"method": "r²SCAN", "program": "dft", "energy_above_hull_meV_per_atom": 11, "magnetic_order": "ferromagnetic"}, "notes_on_the_results": {"notes": ["The mean plasma frequency is 4.59 eV for the majority spin and 1.20 eV for the minority spin, which add in squares. In these sums the two spins have 0.30 and 0.05 states per eV and atom, with root-mean-square velocities of 6.51 and 4.35 × 10⁵ m/s. With one relaxation time, the current's spin polarisation is 87%, in favour of the majority spin.", "The remaining notes are on the crystal's structure and ground state.", "The crystal lies 11 meV per atom above another structure of this formula, one from Alexandria in space group P4/mmm."]}, "run_times": {"this_property": ["r²SCAN single point with band energies, 2 runs (4 atoms, 3,456 k-points, spin-polarised): 14 s (bands at 56 k-points) and 19 s (bands at 120 k-points) on 4 vCPUs (AMD EPYC).", "r²SCAN single point with band energies (4 atoms, 3,456 k-points, bands at 320 k-points, spin-polarised): 10 s on 16 vCPUs (AMD EPYC).", "BoltzTraP2, band interpolation and Boltzmann transport, 2 runs (4 atoms, 7 bands): 15 s (120 irreducible k-points) and 18 s (56 irreducible k-points) on 4 vCPUs (AMD EPYC).", "Together these used 7.1 vCPU-minutes."]}}